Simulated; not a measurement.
{"formula": "Ta2Zn3Al", "space_group": "P6_3/mmc", "property": "optical response and colour of a metal", "method": {"name": "r²SCAN", "program": "dft", "known_error": "In our tests on 21 metals, its reflectance near 633 nm missed the measured one by 4 percentage points in the median, but by 19 to 28 in copper, TiN and AuAl₂, and in an earlier test by 38 in VN."}, "notes": ["The spectrum is that of independent particles, without local fields or spin–orbit coupling. The free electrons' damping isn't calculated, but taken as 0.1 eV. The transitions between bands are smeared by 0.1 eV, and their lifetimes, which would smooth peaks and dips, are left out.", "A reflectance is a flat surface's at normal incidence, and the colour is that of its mirror reflection in daylight. They and ε are means over polarisations. The film is free-standing and has that mean ε, and the sunlight is AM1.5G. The sphere is far smaller than the wavelength, and a value for a range is a mean over photon energy.", "The lowest plasmon is taken as the first energy at which ε₁ rises through zero with an ε₂ under 2, or under 5 if that zero is sharp. The strongest peak of energy loss can lie far higher. Over 8 eV ε₁ often grazes zero, so the plasmon can be many eV wide, and another zero could have counted. Its energy hasn't been tested against measurement."], "values": {"unscreened_plasma_energy_of_free_electrons_eV": 3.47, "least_unscreened_plasma_energy_over_polarisations_eV": 2.9, "polarisation_of_plasmon_and_onset": "along c", "lowest_plasmon_eV": 17.72, "interband_onset_eV": null, "reflectance_percent": {"450 nm": 50, "550 nm": 50, "633 nm": 50, "650 nm": 50}, "permittivity_at_633_nm": {"ε1": 5.7, "ε2": 20}, "interband_ε2": {"0.5 eV": 42, "0.75 eV": 40, "1 eV": 31, "1.25 eV": 25, "1.5 eV": 25, "2 eV": 19, "3 eV": 14, "5 eV": 11}, "colour_CIELAB": {"L*": 76, "a*": -2, "b*": 0, "C*": 2}, "sunlight_absorbed_by_an_opaque_piece_percent": 46, "daylight_through_a_10_nm_film_percent": 22, "width_of_hyperbolic_range_eV": 0.0, "absorption_of_a_small_sphere_in_water_um2_per_um3": {"400 to 700 nm": 13, "700 to 1350 nm": 5.2}, "mean_interband_ε2_from_800_to_2500_nm": 32}, "structure": {"cell": {"a": 4.991, "c": 8.192}, "sites": [["Ta", "4f", "1/3", "2/3", 0.0646], ["Zn", "6h", 0.8275, 0.655, 0.25], ["Al", "2a", 0, 0, 0]], "relaxed_in": "r²SCAN", "starting_structure": "a guess, made by putting other elements into another crystal's structure, and relaxing or resizing it with learned potentials"}, "ground_state": {"method": "r²SCAN", "program": "dft", "energy_above_hull_meV_per_atom": 0, "magnetic_order": "none"}, "notes_on_the_results": {"notes": ["The free electrons' plasma energy is 3.47 eV (2.9 across c and 4.4 along c). The plasmon is given for light polarised along c, where the crystal conducts best. That polarisation's ε₁ first rises through zero at 1.61 eV, but with an ε₂ of 19 that is too damped to count as a plasmon. The lowest zero that is sharp, or has little loss, is the plasmon at 17.72 eV.", "Up to 8 eV, the mean ε₂ of the transitions between bands has a local peak of 13 at 5.8 eV. For light polarised along c, the ε₂ of the transitions between bands is already over 1 at 0.3 eV, the lowest energy that is looked at, so no onset is given. A clear window, in which it stays under 1 just above the plasmon, is looked for only where the plasmon lies under 5 eV.", "At 633 nm, depending on the polarisation, it reflects 50% across c and 48% along c, a contrast of 2 points.", "The absorption of a small sphere of it in water has no strong, clear peak between 0.5 and 5 eV, but rises to 45 μm² per μm³ by 5 eV. The sphere's plasmon needs ε₁ near −3.5 and a small ε₂.", "From 0.47 eV to 1.60 eV, ε₁ is negative for one polarisation and positive for another, and that is the widest of several such stretches. But to count as hyperbolic it has to be larger in size than ε₂ in both, and no such range is 0.05 eV wide. Within that stretch it comes nearest at 0.68 eV, where ε is 15 + 40i across c and −19 + 50i along c."]}, "run_times": {"this_property": ["r²SCAN single point with independent-particle optics (12 atoms, 486 k-points, 75 empty bands, k·p interpolation between the k-points): 28 min on 4 vCPUs (AMD EPYC)."]}}